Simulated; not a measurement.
{"formula": "HgCN2", "space_group": "P2_1/c", "property": "electric field gradients and quadrupole couplings", "method": {"name": "r²SCAN+rVV10", "program": "dft", "known_error": "These runs use's own PAW data, which differ from the ground state's."}, "notes": ["The gradients are for atoms at rest. Vzz is the tensor's principal value of largest size. A coupling is the size of eQVzz/h, for the isotope's tabulated quadrupole moment Q (Stone, IAEA, INDC(NDS)-0833, 2021). A site's number counts its element's sites in the structure's order.", "Spin–orbit coupling is left out, which can move the gradients at and beside Hg. In our tests it moved some heavy elements' by next to nothing, and Bi's in Bi₂Se₃ by over half.", "We haven't compared a gradient at Hg with measurement, so the known error doesn't cover it.", "The remaining notes are on the crystal's structure and ground state.", "The gap in r²SCAN+rVV10 is typically 20 to 30% too narrow, by our tests."], "caution": "The crystal's structure or ground state is in some doubt; see the notes after the results.", "structure": {"cell": {"a": 5.488, "b": 6.997, "c": 6.724, "beta": 111.48}, "sites": [["Hg", "4e", 0.0075, 0.1138, 0.2557], ["C", "4e", 0.434, 0.6386, 0.7753], ["N", "4e", 0.1835, 0.6385, 0.7086], ["N", "4e", 0.3344, 0.1365, 0.6702]], "relaxed_in": "r²SCAN+rVV10", "starting_structure": "a calculated one from the Materials Project"}, "values": {"sites": {"Hg": {"Vzz_1e21_V_per_m2": -59.2, "asymmetry": 0.12, "Vzz_axis": "towards a neighbouring N", "isotope": "201Hg", "quadrupole_coupling_size_MHz": 554, "highest_NQR_line_MHz": 277}, "C": {"Vzz_1e21_V_per_m2": -4.0, "asymmetry": 0.09}, "N1": {"Vzz_1e21_V_per_m2": -5.98, "asymmetry": 0.12, "isotope": "14N", "quadrupole_coupling_size_MHz": 2.96, "highest_NQR_line_MHz": 2.31}, "N2": {"Vzz_1e21_V_per_m2": 3.07, "asymmetry": 0.67, "isotope": "14N", "quadrupole_coupling_size_MHz": 1.52, "highest_NQR_line_MHz": 1.39}}}, "ground_state": {"method": "r²SCAN+rVV10", "program": "dft", "energy_above_hull_meV_per_atom": 439, "magnetic_order": "none"}, "notes_on_the_results": {"notes": ["Among the atoms of Hg, Vzz lies along 2 different directions.", "The remaining notes are on the crystal's structure and ground state.", "Another structure of this formula, one from the Materials Project in space group Pbca, lies 29 meV per atom below the crystal."]}, "run_times": {"this_property": ["r²SCAN+rVV10 single point with electric field gradients (16 atoms, 168 k-points): 47 s on 4 vCPUs (Intel Xeon)."]}}